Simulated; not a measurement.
{"formula": "Sc3Ir2In", "space_group": "P4/mmm", "property": "electric field gradients and quadrupole couplings", "method": {"name": "r²SCAN", "program": "dft", "known_error": "These runs use's own PAW data, which differ from the ground state's."}, "notes": ["The gradients are for atoms at rest. Vzz is the tensor's principal value of largest size. A coupling is the size of eQVzz/h, for the isotope's tabulated quadrupole moment Q (Stone, IAEA, INDC(NDS)-0833, 2021). A site's number counts its element's sites in the structure's order.", "Spin–orbit coupling is left out, which can move the gradients at and beside Ir and In. In our tests it moved some heavy elements' by next to nothing, and Bi's in Bi₂Se₃ by over half."], "caution": "Some of these results are doubtful; see the notes after them.", "values": {"sites": {"Sc1": {"Vzz_1e21_V_per_m2": -1.49, "asymmetry": 0.0, "isotope": "45Sc", "quadrupole_coupling_size_MHz": 7.92, "highest_NQR_line_MHz": 1.7}, "Sc2": {"Vzz_1e21_V_per_m2": -0.24, "asymmetry": 0.0, "isotope": "45Sc", "quadrupole_coupling_size_MHz": 1.26, "highest_NQR_line_MHz": 0.27}, "Ir": {"Vzz_1e21_V_per_m2": 11.1, "asymmetry": 0.0, "Vzz_axis": "along c", "isotope": "191Ir", "quadrupole_coupling_size_MHz": 219, "highest_NQR_line_MHz": 109}, "In": {"Vzz_1e21_V_per_m2": -9.29, "asymmetry": 0.0, "isotope": "115In", "quadrupole_coupling_size_MHz": 173, "highest_NQR_line_MHz": 28.9}}}, "structure": {"cell": {"a": 3.135, "c": 11.409}, "sites": [["Sc", "1a", 0, 0, 0], ["Sc", "2g", 0, 0, 0.2932], ["Ir", "2h", 0.5, 0.5, 0.1497], ["In", "1d", 0.5, 0.5, 0.5]], "relaxed_in": "r²SCAN", "starting_structure": "a calculated one from the Alexandria database"}, "ground_state": {"method": "r²SCAN", "program": "dft", "energy_above_hull_meV_per_atom": 0, "magnetic_order": "none"}, "notes_on_the_results": {"notes": ["By Löwdin's projections in the DFT code, Ir's d orbitals hold 8.10 electrons, and dxy + dx²−y² − (dxz + dyz)/2 − dz² is −0.10, with z along the axis of Vzz. These counts move charge from anions to cations, so they compare only between sites with like neighbours, and to about 0.03 electron. A positive imbalance makes Vzz more positive, but uneven p orbitals, which aren't counted, often outweigh it.", "The gradient at Ir is less sure than the known error says.", "At Sc1, Sc2 and In, a coarser mesh of k-points may change the gradient by up to a quarter, or by 0.04 × 10²¹ V/m² where it is small."]}, "run_times": {"this_property": ["r²SCAN single point with electric field gradients (6 atoms, 3,380 k-points): 92 s on 4 vCPUs (Intel Xeon).", "r²SCAN single point with electric field gradients on a coarser k-mesh as a check (6 atoms, 1,568 k-points): 22 s on 4 vCPUs (Intel Xeon).", "r²SCAN single point (6 atoms, 726 k-points): 13 s on 4 vCPUs (AMD EPYC).", "Together these used 8.5 vCPU-minutes."]}}